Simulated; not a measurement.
{"formula": "RbTlPdCl4", "space_group": "Pmmm", "property": "effective masses", "method": {"name": "r²SCAN+rVV10 without spin–orbit coupling or phonons, as the bare bands' conductivity masses, averaged over each edge's carriers at 300 K", "program": "The DFT code and BoltzTraP2 26.3.1", "known_error": "We have no test on the edges of a gap that may lie between d levels, whose masses depend strongly on the functional."}, "notes": ["A carrier's mass is the harmonic mean over directions.", "The distance to the next band is the least at one k-point, among the states within 0.1 eV of the edge.", "Coordinates of k are in the reciprocal axes of the conventional cell.", "The remaining notes are on the crystal's structure and ground state.", "In our tests on compounds of Rh, Ir, Pd, Pt or Au with oxygen or a halogen, the gap in r²SCAN+rVV10 was typically 30 to 50% narrower than HSE06's, which may itself be too wide."], "caution": "Some of these results are doubtful; see the notes after them.", "values": {"electron_mass_mₑ": 1.1, "electron_masses_by_direction_mₑ": {"along b": 0.76, "along c": 0.83, "along a": 7.1}, "electron_density_of_states_mass_mₑ": 1.5, "effective_density_of_conduction_states_at_300_K_per_cm3": 4.8e+19, "conduction_bottom_at": "zone-boundary point k = (0, 0.5, 0.5)", "distance_to_the_next_conduction_band_eV": 3.21, "hole_mass_mₑ": 2.0, "hole_masses_by_direction_mₑ": {"along c": 1.8, "along b": 1.9, "along a": 2.3}, "hole_density_of_states_mass_mₑ": 1.8, "effective_density_of_valence_states_at_300_K_per_cm3": 6.3e+19, "valence_top_at": "zone-boundary point k = (0, 0, 0.5)", "distance_to_the_next_valence_band_eV": 0.15}, "structure": {"cell": {"a": 4.202, "b": 7.068, "c": 7.192}, "sites": [["Rb", "1a", 0, 0, 0], ["Tl", "1g", 0, 0.5, 0.5], ["Pd", "1d", 0.5, 0, 0.5], ["Cl", "4v", 0.5, 0.232, 0.2725]], "relaxed_in": "r²SCAN+rVV10", "starting_structure": "a calculated one from the Open Quantum Materials Database"}, "ground_state": {"method": "r²SCAN+rVV10", "program": "dft", "energy_above_hull_meV_per_atom": 12, "magnetic_order": "none"}, "notes_on_the_results": {"notes": ["The gap of these bands, 1.54 eV, is well under HSE06's with spin–orbit coupling, 2.67, so their edges may be other states than the real ones, or have other shapes."]}, "run_times": {"this_property": ["r²SCAN+rVV10 single point with band energies (7 atoms, 48 k-points, bands at 52 k-points): 19 s on 4 vCPUs (Intel Xeon).", "r²SCAN+rVV10 single point with band energies, 4 runs (7 atoms, 48 k-points): from 9 s (bands at 253 k-points) to 13 s (bands at 320 k-points) on 16 vCPUs (Intel Xeon), summing to 41 s.", "BoltzTraP2, band interpolation and Boltzmann transport (7 atoms, 4 bands, 550 irreducible k-points): 4 s on 4 vCPUs (AMD EPYC).", "Together these used 12 vCPU-minutes."]}}